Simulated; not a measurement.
{"material": "amorphous Ga₂O₃ on Ge", "family": "amorphous insulators on silicon, germanium and other cubic channels", "design": {"channel": "Ge", "host": "Ga", "guest": null, "share": 0.3, "nitrogen": 0}, "what": "one periodic stack of amorphous Ga₂O₃ and Ge(001), with two interfaces", "formula": "Ga60Ge88O106", "method": "A stack is periodic, with two abrupt interfaces on Ge(001), and has no native oxide, interlayer, hydrogen or fixed charge. The insulator has just enough extra anions to take the electrons of the faces' cut bonds. The insulator was melted and quenched between the faces by the learned potential PET-MAD, with every mass set to 25 u, under restraints that keep the channel whole, its back bonds free of anions, the anions apart and the film unpolarised. Then r²SCAN relaxed it for up to about eight steps at one k-point, with the channel's inner planes held, and lined up the two sides by the potentials at their atoms. The insulator's edges are medians over 6 cells of the glass alone, which PET-MAD quenched and r²SCAN relaxed. They are from PBE0 with 1/ε∞ of exact exchange, in one snapshot of PET-MAD's zero-point and 300 K vibrations. The channel's edges are HSE06's at r²SCAN's lattice, with the valence edge raised as spin–orbit coupling raises r²SCAN's. The code is our DFT code, but for the channel's lattice and spin–orbit shift and the glass's ε∞, which are VASP's.", "check_against_measurements": {"summary": "This method failed its check, against internal photoemission from one group on 12 channels and photoemission from seven groups on silicon. Between channels, a change in the insulator's conduction edge over the channel's valence edge was 0.68 eV off (root mean square), where 0.5 was allowed and predicting no change gives 0.70. A change of insulator was 0.69 eV off for electrons, against 0.64, and 0.87 for holes, against 0.92. Without silica, both were about twice as far off as predicting no change. Against internal photoemission, the conduction edges of insulators other than silica lay 0.5 eV too low on silicon, on average, and 0.5 eV too high on germanium. Barriers for holes were 0.7 eV too high on average, and Al₂O₃'s and HfO₂'s on silicon 0.9 to 2.3 eV too high. Nine of the alloy channels weren't compared, SiGe among them. The channel's gap, which the barrier for electrons subtracts, is unchecked, as are the density, the permittivity and the bonds.", "properties": {}}, "caveats": ["The potential feels no long-range field, and it sets where the ions near the interface end up, and so the interface's dipole. Melting eight pairs again in r²SCAN moved their mean barriers by up to 0.7 eV, and the standard errors leave that out.", "A stack has a gap if r²SCAN gives it over 0.3 eV at its one k-point. The others are averaged in, and the mean is unsound if they are the majority.", "By our own rule, a cell is partly crystallised if its cations' strongest Bragg peak is over half a perfect crystal's. Glassy ones have 0.15 to 0.4 of it, and some lie between.", "The hybrid's gaps of these glasses can miss those of real films by about 2 eV either way. Silica's is 9.9 eV against a measured 8.9 (Afanas'ev and Stesmans, 2000)."], "this_stack": {"electron_barrier_ev": -0.166, "hole_barrier_ev": 4.234, "r2scan_gap_at_one_k_point_ev": 0.278}, "mean_of_all_stacks": {"electron_barrier_ev": 0.398, "hole_barrier_ev": 3.67, "percent_with_a_gap": 70.0}, "partly_crystallised": false, "strongest_bragg_peak_of_the_cations": 0.172, "mean_atom_of_the_channel_faces": {"bonds_to_insulator_anions": 2.125, "bonds_to_insulator_cations": 0.0, "bonds_along_the_face": 0.0, "share_with_under_four_bonds": 0.0}, "largest_force_left_ev_angstrom": 0.083, "quench_ps": 14.7, "structure_from_learned_potential": {"lattice_angstrom": [[11.361, 0.0, 0.0], [0.0, 11.361, 0.0], [0.0, 0.0, 32.742]], "sites_fractional": [["Ge", 0.043, 0.0347, 0.4416], ["Ge", 0.2854, 0.2468, 0.431], ["Ge", 0.9889, 0.4796, 0.4359], ["Ge", 0.2927, 0.7617, 0.4371], ["Ge", 0.4941, 0.9698, 0.4268], ["Ge", 0.7977, 0.2519, 0.4437], ["Ge", 0.4833, 0.4732, 0.4355], ["Ge", 0.7752, 0.7324, 0.4357], ["Ge", 0.1354, 0.3692, 0.3936], ["Ge", 0.3853, 0.1117, 0.3849], ["Ge", 0.1331, 0.873, 0.3978], ["Ge", 0.3887, 0.621, 0.3901], ["Ge", 0.6377, 0.3586, 0.3986], ["Ge", 0.8929, 0.1232, 0.393], ["Ge", 0.6421, 0.8581, 0.3913], ["Ge", 0.8807, 0.6085, 0.3885], ["Ge", 0.0057, 0.2535, 0.348], ["Ge", 0.2452, 0.9944, 0.3473], ["Ge", 0.0031, 0.7505, 0.3503], ["Ge", 0.2504, 0.5018, 0.3489], ["Ge", 0.5077, 0.2516, 0.3483], ["Ge", 0.7556, 0.0002, 0.3501], ["Ge", 0.5066, 0.75, 0.3469], ["Ge", 0.7446, 0.4915, 0.3489], ["Ge", 0.125, 0.125, 0.3036], ["Ge", 0.375, 0.375, 0.3036], ["Ge", 0.125, 0.625, 0.3036], ["Ge", 0.375, 0.875, 0.3036], ["Ge", 0.625, 0.125, 0.3036], ["Ge", 0.875, 0.375, 0.3036], ["Ge", 0.625, 0.625, 0.3036], ["Ge", 0.875, 0.875, 0.3036], ["Ge", 0.0, 0.0, 0.2602], ["Ge", 0.25, 0.25, 0.2602], ["Ge", 0.0, 0.5, 0.2602], ["Ge", 0.25, 0.75, 0.2602], ["Ge", 0.5, 0.0, 0.2602], ["Ge", 0.75, 0.25, 0.2602], ["Ge", 0.5, 0.5, 0.2602], ["Ge", 0.75, 0.75, 0.2602], ["Ge", 0.125, 0.375, 0.2169], ["Ge", 0.375, 0.125, 0.2169], ["Ge", 0.125, 0.875, 0.2169], ["Ge", 0.375, 0.625, 0.2169], ["Ge", 0.625, 0.375, 0.2169], ["Ge", 0.875, 0.125, 0.2169], ["Ge", 0.625, 0.875, 0.2169], ["Ge", 0.875, 0.625, 0.2169], ["Ge", 0.0, 0.25, 0.1735], ["Ge", 0.25, 0.0, 0.1735], ["Ge", 0.0, 0.75, 0.1735], ["Ge", 0.25, 0.5, 0.1735], ["Ge", 0.5, 0.25, 0.1735], ["Ge", 0.75, 0.0, 0.1735], ["Ge", 0.5, 0.75, 0.1735], ["Ge", 0.75, 0.5, 0.1735], ["Ge", 0.125, 0.125, 0.1301], ["Ge", 0.375, 0.375, 0.1301], ["Ge", 0.125, 0.625, 0.1301], ["Ge", 0.375, 0.875, 0.1301], ["Ge", 0.625, 0.125, 0.1301], ["Ge", 0.875, 0.375, 0.1301], ["Ge", 0.625, 0.625, 0.1301], ["Ge", 0.875, 0.875, 0.1301], ["Ge", 0.9943, 0.0087, 0.085], ["Ge", 0.2441, 0.2521, 0.0831], ["Ge", 0.9987, 0.5037, 0.0839], ["Ge", 0.2442, 0.7528, 0.0865], ["Ge", 0.4994, 0.005, 0.0856], ["Ge", 0.7481, 0.2527, 0.0853], ["Ge", 0.5013, 0.5022, 0.0859], ["Ge", 0.7523, 0.7454, 0.0852], ["Ge", 0.1119, 0.3724, 0.0357], ["Ge", 0.3761, 0.1275, 0.0409], ["Ge", 0.12, 0.8799, 0.0434], ["Ge", 0.3689, 0.6238, 0.0446], ["Ge", 0.6293, 0.3844, 0.0408], ["Ge", 0.8499, 0.1151, 0.0399], ["Ge", 0.6241, 0.8763, 0.043], ["Ge", 0.8602, 0.6123, 0.0381], ["Ge", 0.948, 0.2644, 0.9938], ["Ge", 0.2609, 0.9889, 0.999], ["Ge", 0.9779, 0.7669, 0.0021], ["Ge", 0.2742, 0.4785, 0.9978], ["Ge", 0.486, 0.2717, 0.9984], ["Ge", 0.7526, 0.9433, 0.9859], ["Ge", 0.467, 0.7758, 0.0035], ["Ge", 0.7324, 0.4729, 0.9789], ["Ga", 0.2435, 0.9605, 0.7261], ["O", 0.9976, 0.1817, 0.9474], ["O", 0.1012, 0.9471, 0.6085], ["O", 0.2163, 0.0555, 0.9535], ["Ga", 0.6605, 0.7158, 0.9334], ["O", 0.9508, 0.132, 0.5682], ["O", 0.6414, 0.4479, 0.8624], ["O", 0.9909, 0.8722, 0.6806], ["Ga", 0.2171, 0.1636, 0.5106], ["O", 0.7024, 0.1188, 0.8004], ["O", 0.6081, 0.5989, 0.7188], ["O", 0.2069, 0.3349, 0.7167], ["Ga", 0.384, 0.106, 0.6702], ["Ga", 0.0611, 0.3786, 0.8826], ["Ga", 0.1169, 0.646, 0.5125], ["Ga", 0.1049, 0.1004, 0.5829], ["Ga", 0.3853, 0.3294, 0.8222], ["O", 0.602, 0.0393, 0.74], ["O", 0.0736, 0.5067, 0.7781], ["O", 0.6168, 0.8536, 0.7936], ["O", 0.7583, 0.0746, 0.9504], ["Ga", 0.6326, 0.611, 0.5213], ["O", 0.8906, 0.4413, 0.7377], ["O", 0.8265, 0.8679, 0.8178], ["O", 0.6071, 0.8697, 0.5992], ["O", 0.19, 0.4642, 0.8598], ["O", 0.4207, 0.3372, 0.8776], ["O", 0.58, 0.2848, 0.5087], ["O", 0.3765, 0.3707, 0.9783], ["Ga", 0.8395, 0.9281, 0.6735], ["O", 0.4039, 0.5776, 0.8847], ["O", 0.3237, 0.2444, 0.6482], ["Ga", 0.8298, 0.0849, 0.5324], ["Ga", 0.1411, 0.1457, 0.8293], ["O", 0.6537, 0.6989, 0.8764], ["O", 0.119, 0.5745, 0.6989], ["Ga", 0.3695, 0.9935, 0.5752], ["O", 0.0289, 0.7641, 0.5403], ["O", 0.0422, 0.7165, 0.9561], ["O", 0.9109, 0.0725, 0.6578], ["O", 0.3582, 0.8373, 0.5912], ["O", 0.3544, 0.3872, 0.4431], ["O", 0.8022, 0.3296, 0.8154], ["O", 0.9798, 0.213, 0.77], ["Ga", 0.5011, 0.5682, 0.7623], ["Ga", 0.4995, 0.7474, 0.5898], ["O", 0.8613, 0.0763, 0.8661], ["Ga", 0.1814, 0.5766, 0.6458], ["O", 0.4713, 0.8071, 0.6744], ["O", 0.6141, 0.4467, 0.9444], ["Ga", 0.3039, 0.2445, 0.7482], ["O", 0.4548, 0.0554, 0.8163], ["O", 0.1076, 0.0491, 0.7189], ["Ga", 0.3878, 0.0192, 0.8694], ["O", 0.7982, 0.3025, 0.6278], ["Ga", 0.1586, 0.1687, 0.9191], ["Ga", 0.7529, 0.839, 0.576], ["Ga", 0.6133, 0.0949, 0.9227], ["O", 0.6884, 0.8676, 0.9442], ["O", 0.2405, 0.6836, 0.8041], ["O", 0.3916, 0.8751, 0.4536], ["Ga", 0.9854, 0.0595, 0.7554], ["Ga", 0.5471, 0.5798, 0.86], ["O", 0.899, 0.8135, 0.4531], ["O", 0.3673, 0.867, 0.8443], ["O", 0.5365, 0.2198, 0.9496], ["O", 0.7096, 0.6616, 0.4768], ["O", 0.342, 0.1013, 0.7268], ["O", 0.0664, 0.8004, 0.8546], ["O", 0.7825, 0.5343, 0.6554], ["Ga", 0.4614, 0.8989, 0.7983], ["O", 0.8076, 0.9197, 0.5305], ["Ga", 0.0691, 0.0154, 0.6622], ["O", 0.6494, 0.4834, 0.5593], ["O", 0.1881, 0.4303, 0.6218], ["O", 0.2325, 0.0465, 0.5503], ["Ga", 0.9022, 0.0725, 0.9212], ["Ga", 0.7321, 0.9661, 0.7772], ["O", 0.7575, 0.6203, 0.9622], ["Ga", 0.957, 0.9342, 0.846], ["O", 0.8525, 0.3712, 0.9698], ["O", 0.1807, 0.3338, 0.923], ["Ga", 0.2121, 0.524, 0.8086], ["O", 0.7944, 0.167, 0.4879], ["O", 0.3845, 0.625, 0.7299], ["O", 0.7308, 0.102, 0.58], ["O", 0.245, 0.0939, 0.8721], ["O", 0.2129, 0.5579, 0.5458], ["O", 0.246, 0.2478, 0.8023], ["O", 0.4881, 0.6827, 0.5397], ["O", 0.4889, 0.0661, 0.5466], ["O", 0.3898, 0.4356, 0.5534], ["Ga", 0.3263, 0.8254, 0.6479], ["O", 0.0573, 0.2193, 0.8695], ["Ga", 0.4688, 0.3255, 0.6496], ["Ga", 0.8535, 0.16, 0.6151], ["Ga", 0.6647, 0.1386, 0.6997], ["O", 0.2702, 0.5492, 0.9474], ["O", 0.0697, 0.6923, 0.6339], ["Ga", 0.8481, 0.2961, 0.7615], ["O", 0.9019, 0.8988, 0.9847], ["O", 0.5734, 0.0525, 0.4621], ["O", 0.9975, 0.9491, 0.9042], ["O", 0.2396, 0.7723, 0.9044], ["O", 0.6598, 0.2117, 0.8843], ["O", 0.5249, 0.2007, 0.6817], ["Ga", 0.6028, 0.882, 0.6579], ["Ga", 0.0761, 0.8078, 0.9137], ["O", 0.7627, 0.2642, 0.7139], ["O", 0.0098, 0.999, 0.4932], ["O", 0.2721, 0.965, 0.6685], ["O", 0.7336, 0.6808, 0.5652], ["Ga", 0.9379, 0.8565, 0.5042], ["O", 0.69, 0.0193, 0.6617], ["Ga", 0.7706, 0.1908, 0.8441], ["O", 0.5672, 0.6314, 0.8072], ["O", 0.3507, 0.1878, 0.4813], ["Ga", 0.9194, 0.575, 0.7704], ["O", 0.117, 0.1591, 0.6351], ["O", 0.4971, 0.708, 0.9529], ["Ga", 0.4701, 0.6183, 0.6762], ["O", 0.7301, 0.801, 0.6813], ["O", 0.3173, 0.6633, 0.6476], ["Ga", 0.0714, 0.4323, 0.7243], ["O", 0.3535, 0.867, 0.9824], ["O", 0.1673, 0.2679, 0.5498], ["Ga", 0.7133, 0.7417, 0.8235], ["Ga", 0.848, 0.3744, 0.6734], ["Ga", 0.5383, 0.367, 0.5525], ["O", 0.0252, 0.5657, 0.4783], ["Ga", 0.3031, 0.4364, 0.9037], ["Ga", 0.369, 0.5795, 0.5207], ["Ga", 0.2276, 0.7871, 0.8473], ["O", 0.8477, 0.9874, 0.7381], ["O", 0.2624, 0.6872, 0.4856], ["O", 0.4485, 0.4603, 0.6736], ["O", 0.8677, 0.8537, 0.6133], ["O", 0.5612, 0.6375, 0.6263], ["O", 0.504, 0.997, 0.9045], ["O", 0.498, 0.5341, 0.4857], ["Ga", 0.8006, 0.4665, 0.848], ["O", 0.8986, 0.6758, 0.7262], ["O", 0.9259, 0.4574, 0.881], ["Ga", 0.234, 0.4049, 0.5678], ["O", 0.4634, 0.275, 0.7746], ["O", 0.5382, 0.2782, 0.6003], ["O", 0.0124, 0.3571, 0.6775], ["Ga", 0.5058, 0.1511, 0.4979], ["O", 0.1463, 0.152, 0.4584], ["Ga", 0.7521, 0.6468, 0.6977], ["Ga", 0.0398, 0.7246, 0.6947], ["Ga", 0.3548, 0.6795, 0.9265], ["Ga", 0.1674, 0.2984, 0.6586], ["Ga", 0.6986, 0.5655, 0.6062], ["Ga", 0.5784, 0.3415, 0.9048], ["Ga", 0.0189, 0.8104, 0.5995], ["Ga", 0.2811, 0.7266, 0.7512], ["O", 0.4561, 0.0408, 0.6233], ["O", 0.3523, 0.8744, 0.7583], ["O", 0.0587, 0.0153, 0.8074], ["O", 0.8161, 0.602, 0.813], ["O", 0.8893, 0.3738, 0.4569], ["O", 0.1689, 0.8006, 0.7222], ["Ga", 0.5761, 0.1194, 0.593], ["O", 0.3666, 0.4743, 0.7962], ["Ga", 0.5472, 0.1379, 0.7805]]}, "structure_after_r2scan": {"lattice_angstrom": [[11.361, 0.0, 0.0], [0.0, 11.361, 0.0], [0.0, 0.0, 32.742]], "sites_fractional": [["Ge", 0.0305, 0.0356, 0.4414], ["Ge", 0.2868, 0.2536, 0.4293], ["Ge", 0.9842, 0.4815, 0.4348], ["Ge", 0.2883, 0.7645, 0.4352], ["Ge", 0.4888, 0.9707, 0.426], ["Ge", 0.7937, 0.2565, 0.4421], ["Ge", 0.4835, 0.4791, 0.4335], ["Ge", 0.7678, 0.7321, 0.4341], ["Ge", 0.1319, 0.3705, 0.3942], ["Ge", 0.3823, 0.1133, 0.3844], ["Ge", 0.1269, 0.8743, 0.3989], ["Ge", 0.3862, 0.6243, 0.3891], ["Ge", 0.6355, 0.3601, 0.3989], ["Ge", 0.8873, 0.1255, 0.3927], ["Ge", 0.6382, 0.8608, 0.3913], ["Ge", 0.8766, 0.6084, 0.3878], ["Ge", 0.0048, 0.2527, 0.3477], ["Ge", 0.2426, 0.9935, 0.3472], ["Ge", 0.0011, 0.7506, 0.3497], ["Ge", 0.2494, 0.5009, 0.3483], ["Ge", 0.5073, 0.2517, 0.3476], ["Ge", 0.7543, 0.0001, 0.3491], ["Ge", 0.5061, 0.7512, 0.3458], ["Ge", 0.743, 0.4899, 0.3477], ["Ge", 0.125, 0.125, 0.3036], ["Ge", 0.375, 0.375, 0.3036], ["Ge", 0.125, 0.625, 0.3036], ["Ge", 0.375, 0.875, 0.3036], ["Ge", 0.625, 0.125, 0.3036], ["Ge", 0.875, 0.375, 0.3036], ["Ge", 0.625, 0.625, 0.3036], ["Ge", 0.875, 0.875, 0.3036], ["Ge", 0.0, 0.0, 0.2602], ["Ge", 0.25, 0.25, 0.2602], ["Ge", 0.0, 0.5, 0.2602], ["Ge", 0.25, 0.75, 0.2602], ["Ge", 0.5, 0.0, 0.2602], ["Ge", 0.75, 0.25, 0.2602], ["Ge", 0.5, 0.5, 0.2602], ["Ge", 0.75, 0.75, 0.2602], ["Ge", 0.125, 0.375, 0.2169], ["Ge", 0.375, 0.125, 0.2169], ["Ge", 0.125, 0.875, 0.2169], ["Ge", 0.375, 0.625, 0.2169], ["Ge", 0.625, 0.375, 0.2169], ["Ge", 0.875, 0.125, 0.2169], ["Ge", 0.625, 0.875, 0.2169], ["Ge", 0.875, 0.625, 0.2169], ["Ge", 0.0, 0.25, 0.1735], ["Ge", 0.25, 0.0, 0.1735], ["Ge", 0.0, 0.75, 0.1735], ["Ge", 0.25, 0.5, 0.1735], ["Ge", 0.5, 0.25, 0.1735], ["Ge", 0.75, 0.0, 0.1735], ["Ge", 0.5, 0.75, 0.1735], ["Ge", 0.75, 0.5, 0.1735], ["Ge", 0.125, 0.125, 0.1301], ["Ge", 0.375, 0.375, 0.1301], ["Ge", 0.125, 0.625, 0.1301], ["Ge", 0.375, 0.875, 0.1301], ["Ge", 0.625, 0.125, 0.1301], ["Ge", 0.875, 0.375, 0.1301], ["Ge", 0.625, 0.625, 0.1301], ["Ge", 0.875, 0.875, 0.1301], ["Ge", 0.9942, 0.0086, 0.0854], ["Ge", 0.2441, 0.2523, 0.0837], ["Ge", 0.9971, 0.5047, 0.084], ["Ge", 0.2431, 0.7541, 0.0867], ["Ge", 0.4983, 0.005, 0.0867], ["Ge", 0.746, 0.2534, 0.0856], ["Ge", 0.501, 0.5016, 0.0865], ["Ge", 0.7515, 0.7448, 0.0856], ["Ge", 0.1114, 0.3732, 0.0362], ["Ge", 0.3751, 0.1268, 0.0415], ["Ge", 0.1181, 0.8805, 0.0428], ["Ge", 0.3691, 0.6249, 0.0452], ["Ge", 0.6275, 0.3846, 0.0406], ["Ge", 0.8519, 0.1174, 0.0401], ["Ge", 0.6216, 0.8758, 0.0444], ["Ge", 0.8593, 0.6124, 0.0379], ["Ge", 0.947, 0.2687, 0.9953], ["Ge", 0.2594, 0.9908, 0.9997], ["Ge", 0.9743, 0.7675, 0.0026], ["Ge", 0.2738, 0.48, 0.9996], ["Ge", 0.4834, 0.2722, 0.9998], ["Ge", 0.7522, 0.9546, 0.9904], ["Ge", 0.4645, 0.778, 0.0048], ["Ge", 0.7363, 0.4827, 0.9817], ["Ga", 0.2378, 0.9674, 0.7255], ["O", 0.9976, 0.1834, 0.9488], ["O", 0.0932, 0.953, 0.6089], ["O", 0.2183, 0.0586, 0.9535], ["Ga", 0.657, 0.7291, 0.9351], ["O", 0.9438, 0.1325, 0.567], ["O", 0.641, 0.4562, 0.8656], ["O", 0.9801, 0.8768, 0.6814], ["Ga", 0.2058, 0.1653, 0.509], ["O", 0.6945, 0.124, 0.8031], ["O", 0.6026, 0.6027, 0.7201], ["O", 0.1981, 0.3407, 0.7169], ["Ga", 0.3794, 0.11, 0.6696], ["Ga", 0.0595, 0.3839, 0.8833], ["Ga", 0.1111, 0.6493, 0.5108], ["Ga", 0.0988, 0.1078, 0.5827], ["Ga", 0.3799, 0.3369, 0.823], ["O", 0.5975, 0.0466, 0.7412], ["O", 0.07, 0.5159, 0.7777], ["O", 0.6104, 0.8598, 0.7947], ["O", 0.7572, 0.0809, 0.9512], ["Ga", 0.6244, 0.6131, 0.52], ["O", 0.8847, 0.446, 0.7396], ["O", 0.8201, 0.8738, 0.8205], ["O", 0.5978, 0.8693, 0.5991], ["O", 0.1885, 0.4691, 0.8598], ["O", 0.4188, 0.345, 0.8781], ["O", 0.5693, 0.2871, 0.5079], ["O", 0.3726, 0.3704, 0.9799], ["Ga", 0.8317, 0.9239, 0.6663], ["O", 0.4004, 0.5848, 0.8858], ["O", 0.3177, 0.2502, 0.6497], ["Ga", 0.8327, 0.0824, 0.5274], ["Ga", 0.1368, 0.1531, 0.8302], ["O", 0.6476, 0.7106, 0.8776], ["O", 0.1063, 0.5777, 0.697], ["Ga", 0.3602, 0.9962, 0.5744], ["O", 0.0224, 0.7693, 0.5385], ["O", 0.0393, 0.7184, 0.9563], ["O", 0.8997, 0.074, 0.6555], ["O", 0.3506, 0.8405, 0.5919], ["O", 0.3551, 0.3932, 0.4416], ["O", 0.7967, 0.3341, 0.8163], ["O", 0.9774, 0.2205, 0.7698], ["Ga", 0.496, 0.5749, 0.7636], ["Ga", 0.4896, 0.748, 0.5892], ["O", 0.859, 0.0813, 0.8673], ["Ga", 0.1701, 0.5814, 0.6441], ["O", 0.4635, 0.8078, 0.675], ["O", 0.6137, 0.4455, 0.9488], ["Ga", 0.2986, 0.2525, 0.7484], ["O", 0.447, 0.0618, 0.8158], ["O", 0.0993, 0.0517, 0.7187], ["Ga", 0.3827, 0.0263, 0.8696], ["O", 0.787, 0.2993, 0.6272], ["Ga", 0.1551, 0.1731, 0.9208], ["Ga", 0.7421, 0.8408, 0.5743], ["Ga", 0.6111, 0.0962, 0.924], ["O", 0.673, 0.8802, 0.9498], ["O", 0.2345, 0.6902, 0.8041], ["O", 0.3851, 0.8775, 0.4529], ["Ga", 0.9805, 0.0652, 0.7568], ["Ga", 0.5452, 0.5869, 0.8624], ["O", 0.8942, 0.814, 0.4501], ["O", 0.36, 0.8743, 0.8444], ["O", 0.5299, 0.2195, 0.9503], ["O", 0.7125, 0.6757, 0.4801], ["O", 0.3342, 0.1093, 0.7265], ["O", 0.0614, 0.8051, 0.8549], ["O", 0.7713, 0.5312, 0.6553], ["Ga", 0.4548, 0.9055, 0.7986], ["O", 0.7951, 0.9182, 0.5288], ["Ga", 0.0575, 0.0211, 0.6622], ["O", 0.6382, 0.4861, 0.5589], ["O", 0.1804, 0.4338, 0.6212], ["O", 0.2231, 0.0492, 0.5496], ["Ga", 0.8999, 0.0754, 0.9228], ["Ga", 0.7269, 0.9731, 0.7796], ["O", 0.7563, 0.6258, 0.9587], ["Ga", 0.9534, 0.9401, 0.8472], ["O", 0.8529, 0.3746, 0.9709], ["O", 0.1782, 0.3385, 0.9233], ["Ga", 0.2074, 0.5306, 0.8087], ["O", 0.7825, 0.1753, 0.4873], ["O", 0.3797, 0.631, 0.7307], ["O", 0.7218, 0.0996, 0.5773], ["O", 0.2405, 0.1011, 0.8726], ["O", 0.203, 0.5633, 0.5458], ["O", 0.2415, 0.2547, 0.8026], ["O", 0.4795, 0.6851, 0.5392], ["O", 0.4772, 0.0694, 0.5451], ["O", 0.3791, 0.4396, 0.5509], ["Ga", 0.3187, 0.8275, 0.6483], ["O", 0.0524, 0.2262, 0.8698], ["Ga", 0.4646, 0.328, 0.6495], ["Ga", 0.8413, 0.1585, 0.6117], ["Ga", 0.6617, 0.1386, 0.6994], ["O", 0.2695, 0.5511, 0.9488], ["O", 0.0627, 0.7002, 0.6325], ["Ga", 0.8429, 0.3003, 0.7623], ["O", 0.8955, 0.8953, 0.9836], ["O", 0.5655, 0.0516, 0.4627], ["O", 0.9951, 0.9531, 0.9052], ["O", 0.2346, 0.7735, 0.9049], ["O", 0.6575, 0.217, 0.8862], ["O", 0.5227, 0.2012, 0.6804], ["Ga", 0.5951, 0.8791, 0.6574], ["Ga", 0.0718, 0.8107, 0.9143], ["O", 0.7597, 0.2655, 0.714], ["O", 0.9824, 0.0047, 0.4933], ["O", 0.2699, 0.969, 0.6688], ["O", 0.7239, 0.6819, 0.5661], ["Ga", 0.9231, 0.8531, 0.5019], ["O", 0.6829, 0.0148, 0.6626], ["Ga", 0.7668, 0.1961, 0.846], ["O", 0.5635, 0.6342, 0.8088], ["O", 0.3406, 0.1947, 0.4809], ["Ga", 0.914, 0.5809, 0.7712], ["O", 0.1093, 0.1641, 0.6355], ["O", 0.4945, 0.7099, 0.9542], ["Ga", 0.4603, 0.6195, 0.6766], ["O", 0.725, 0.7957, 0.6776], ["O", 0.3079, 0.6652, 0.6484], ["Ga", 0.0618, 0.4372, 0.7243], ["O", 0.3502, 0.8669, 0.983], ["O", 0.1602, 0.269, 0.5501], ["Ga", 0.707, 0.7486, 0.825], ["Ga", 0.8393, 0.3718, 0.6721], ["Ga", 0.5273, 0.3709, 0.551], ["O", 0.0171, 0.5692, 0.4777], ["Ga", 0.3006, 0.442, 0.9046], ["Ga", 0.3618, 0.5835, 0.5182], ["Ga", 0.2228, 0.7914, 0.8481], ["O", 0.8425, 0.996, 0.742], ["O", 0.2577, 0.6871, 0.4842], ["O", 0.447, 0.4603, 0.6758], ["O", 0.8618, 0.8583, 0.6104], ["O", 0.5491, 0.6375, 0.6262], ["O", 0.5028, 0.0024, 0.9026], ["O", 0.4962, 0.5392, 0.4846], ["Ga", 0.7972, 0.4724, 0.8489], ["O", 0.8912, 0.678, 0.726], ["O", 0.9261, 0.4647, 0.88], ["Ga", 0.2239, 0.4099, 0.5664], ["O", 0.4577, 0.2812, 0.7755], ["O", 0.5279, 0.2825, 0.5991], ["O", 0.003, 0.3605, 0.6775], ["Ga", 0.4962, 0.1539, 0.4961], ["O", 0.1323, 0.1492, 0.4588], ["Ga", 0.746, 0.6452, 0.6976], ["Ga", 0.0324, 0.7298, 0.6942], ["Ga", 0.3506, 0.6842, 0.9285], ["Ga", 0.1605, 0.3033, 0.6588], ["Ga", 0.6873, 0.5667, 0.606], ["Ga", 0.5778, 0.3457, 0.9079], ["Ga", 0.0148, 0.8159, 0.5964], ["Ga", 0.2752, 0.7334, 0.7512], ["O", 0.4476, 0.0473, 0.6216], ["O", 0.3443, 0.8815, 0.7587], ["O", 0.054, 0.0226, 0.8086], ["O", 0.8114, 0.6087, 0.8138], ["O", 0.8859, 0.3764, 0.4565], ["O", 0.1647, 0.8039, 0.7204], ["Ga", 0.5673, 0.1242, 0.5898], ["O", 0.3616, 0.4806, 0.7962], ["Ga", 0.5424, 0.1452, 0.7813]]}, "definitions": "The barrier for holes is the channel's valence edge less the insulator's, and that for electrons is the insulator's conduction edge less the channel's. By our own rule, the glass's valence edge passes over one filled level for every 20 anions, which in oxides usually puts it 0.2 to 0.7 eV under the highest, and with nitrogen can put it further. Its conduction edge passes over up to as many empty levels that are spread over fewer than ten atoms.", "run_times": ["r²SCAN and HSE06 on the channel's crystal in our DFT code (8 atoms): 44 s on 16 vCPUs (Intel Xeon).", "melt, quench and vibrations of the glass with PET-MAD, 6 runs (125 atoms): 2,142 to 2,286 s each on 4 vCPUs (AMD EPYC).", "r²SCAN relaxation of the glass in our DFT code, 6 runs (125 atoms): 135 to 645 s each on 16 vCPUs (AMD EPYC, Intel Xeon).", "levels of the glass in our DFT code, once with HSE06 and twice with dielectric-dependent PBE0, 6 runs (125 atoms): 434 to 827 s each on 16 vCPUs (AMD EPYC).", "melt and quench of the insulator on the channel with PET-MAD, 10 runs (254 atoms): 618 to 1,882 s each on 16 vCPUs (AMD EPYC, Intel Xeon).", "r²SCAN relaxation of the stack in our DFT code, 10 runs (254 atoms): 312 to 613 s each on 16 vCPUs (AMD EPYC, Intel Xeon)."]}